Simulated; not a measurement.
{"formula": "Sc4AsSe3", "space_group": "Cmmm", "property": "orbital make-up of the electronic states", "method": {"name": "r²SCAN, with Löwdin's projections of the states", "program": "our DFT code", "known_error": "In our tests on 61 crystals, our DFT code and VASP agreed within 0.05 eV on a centre and 1 point on a share nine times in ten, but another choice of orbitals often changes a share by 10 to 60% of itself, and typically moves a centre by 0.1 eV, or by 0.3 for an early metal's d and 0.7 for a metal's p."}, "notes": ["Our DFT code projects the states on free atoms' orbitals, made orthogonal by Löwdin's method, and our own script averages over energy, so counts and shares are approximate.", "A shell's centre is the mean energy of the middle 80% of its filled states, over all its element's atoms, and its marks are the means around their 10% and 90% points. Its count includes its share of the bonds, so a formally empty shell has one too.", "Energies are from the Fermi level, and states are counted down to −17 eV. A shell may have gaps between its marks, so its centre is a mean and needn't be a level. Weight in a distant band can pull a mark far out, and the centre too.", "Densities of states are of both spins, and are converged to about 5%, except beside narrow peaks and in dips. Those at the Fermi level are averaged over about 0.1 eV, so beside a steep edge they take in its tail.", "The rest of the states lies in shells that aren't named, such as most elements' outer s, or in no orbital, as between the atoms. Most metals' empty p shells aren't projected on, so their neighbours' counts and shares take in part of that weight.", "The d shell of Sc is wide enough to take in part of the neighbours' states, so its weight in the filled states and at the Fermi level can be too high.", "These states are calculated without spin–orbit coupling, which would split Se 4p."], "caution": "The crystal's structure or ground state is in some doubt; see the notes after the results.", "structure": {"cell": {"a": 7.752, "b": 10.948, "c": 3.861}, "sites": [["Sc", "4g", 0.2632, 0, 0], ["Sc", "4j", 0, 0.2581, 0.5], ["As", "2c", 0.5, 0, 0.5], ["Se", "2d", 0, 0, 0.5], ["Se", "4e", 0.25, 0.25, 0]], "relaxed_in": "r²SCAN", "starting_structure": "a calculated one from the Alexandria database"}, "values": {"filled_shells": {"Sc 3d": {"electrons_per_atom": 1.9, "centre_eV": -3.28, "lower_mark_eV": null, "upper_mark_eV": -0.2}, "As 4s": {"electrons_per_atom": 1.5, "centre_eV": -11.93, "lower_mark_eV": -12.1, "upper_mark_eV": -11.1}, "As 4p": {"electrons_per_atom": 4.1, "centre_eV": -3.72, "lower_mark_eV": -5.7, "upper_mark_eV": -2.8}, "Se 4p": {"electrons_per_atom": 4.8, "centre_eV": -5.11, "lower_mark_eV": -6.4, "upper_mark_eV": -3.8}}, "states_at_the_fermi_level_per_eV_per_atom": 0.52, "mean_states_per_eV_per_atom_in_ranges_from_the_fermi_level": {"−1.5 to 0 eV": 0.25, "−0.3 to 0 eV": 0.44, "0 to 0.3 eV": 0.54, "0 to 1.5 eV": 1.14}, "shares_at_the_fermi_level_percent": {"Sc 3d": 89, "Se 4p": 5, "As 4p": 1, "the rest": 5}, "states_at_the_fermi_level_per_eV_per_atom_of_its_element": {"Sc 3d": 0.91, "As 4s": 0.004, "As 4p": 0.049, "Se 4p": 0.064}}, "ground_state": {"method": "r²SCAN", "program": "our DFT code", "energy_above_hull_meV_per_atom": 9, "magnetic_order": "none"}, "notes_on_the_results": {"notes": ["Part of Sc 3d lies far down, among the s bands, which pull its lower mark down to −8.7 eV, so that isn't given as a value.", "Within 1.5 eV of the Fermi level the density of states, per eV and atom and averaged over about 0.1 eV, is highest (2.33) at the upper end of that range. Within 1.5 eV of the Fermi level it is lowest (0.050) at the lower end of that range.", "The remaining notes are on the crystal's structure and ground state.", "Learned potentials relaxed some other structures of this formula and put them higher, and DFT didn't calculate them, so one may still be lower."]}, "run_times": {"this_property": ["Our DFT code, r²SCAN single point with density of states (8 atoms, 324 k-points, 2,057-point k-mesh for the density of states): 19 s on 16 vCPUs (AMD EPYC)."]}}